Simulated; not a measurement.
{"formula": "(NH4)2Co(H2P2O7)2·2H2O", "space_group": "P-1", "property": "refractive index and optical absorption", "method": {"name": "r²SCAN+U+rVV10 by independent particles, moved to HSE06's gap, without excitons, local fields, phonons or spin–orbit coupling", "program": "dft", "known_error": "We have no test on magnets, and in our tests on 54 other crystals with direct gaps over 1.2 eV, it missed the refractive index measured below the gap by 3% on average."}, "notes": ["In a magnet one shift for all transitions is crude, and those within an ion's own shell, which colour many such crystals, are missing.", "The onsets share the error of HSE06's gap. In our tests on 44 magnetic insulators of 3d metals, HSE06 missed the measured gap, mostly an edge of absorption, by 0.7 eV on average, and was usually too wide.", "Coordinates of k are in the reciprocal axes of the conventional cell.", "The remaining notes are on the crystal's structure and ground state.", "In our tests on oxides, the gap in r²SCAN with a U missed measured ones by 0.5 eV on average, and was about as often too wide as too narrow.", "r²SCAN+U+rVV10 can choose the wrong magnetic order, or give one to a crystal that really has none."], "caution": "The crystal's structure or ground state is in some doubt; see the notes after the results.", "structure": {"cell": {"a": 6.951, "b": 7.195, "c": 7.746, "alpha": 79.55, "beta": 68.82, "gamma": 87.37}, "sites": [["N", "2i", 0.4229, 0.7887, 0.1951], ["H", "2i", 0.1066, 0.2096, 0.6613], ["H", "2i", 0.1237, 0.3427, 0.7997], ["H", "2i", 0.2476, 0.4755, 0.0411], ["H", "2i", 0.3235, 0.8946, 0.1762], ["H", "2i", 0.3633, 0.6608, 0.1951], ["H", "2i", 0.4411, 0.7843, 0.322], ["H", "2i", 0.4045, 0.2193, 0.4386], ["H", "2i", 0.4357, 0.1851, 0.9118], ["Co", "1a", 0, 0, 0], ["P", "2i", 0.146, 0.2341, 0.2718], ["P", "2i", 0.27, 0.7138, 0.7347], ["O", "2i", 0.0503, 0.2333, 0.7908], ["O", "2i", 0.0962, 0.7316, 0.6401], ["O", "2i", 0.1864, 0.1111, 0.124], ["O", "2i", 0.2095, 0.1572, 0.4359], ["O", "2i", 0.2454, 0.5171, 0.8501], ["O", "2i", 0.2532, 0.432, 0.1745], ["O", "2i", 0.262, 0.8735, 0.8369], ["O", "2i", 0.4648, 0.7303, 0.5503]], "relaxed_in": "r²SCAN+U+rVV10 (U = 2.3 eV on Co)", "starting_structure": "a measured one from the Crystallography Open Database"}, "values": {"refractive_index_at_long_wavelengths": 1.55, "electronic_permittivity": 2.4, "refractive_index_at_589_nm": 1.56, "refractive_index_at_589_nm_by_polarisation": {"at 38° from a": 1.54, "at 42° from b": 1.55, "at 18° from c": 1.58}, "birefringence_at_long_wavelengths": 0.044, "birefringence_at_589_nm": 0.045, "abbe_number": 80, "onset_of_direct_absorption_at_1_per_μm_eV": 6.36, "onset_above_band_gap_eV": 1.23, "onset_of_direct_absorption_at_10_per_μm_eV": 8.44, "direct_absorption_at_589_nm_per_μm": 0, "efficiency_of_an_ideal_solar_cell_0.5_μm_thick_by_direct_absorption_percent": 0.0}, "ground_state": {"method": "r²SCAN+U+rVV10", "program": "dft", "energy_above_hull_meV_per_atom": 1, "magnetic_order": "ferromagnetic", "kind_of_order_is_decided_in_this_method": false}, "notes_on_the_results": {"notes": ["Every transition is moved up by 1.14 eV, which makes the least direct gap 5.13 eV, as in HSE06. That is also its band gap.", "The transition across r²SCAN+U+rVV10's least direct gap, at the zone-boundary point k = (0.5, 0.5, 0.5), is forbidden or nearly so: its Kane energy 2|p|²/m is under 0.01 eV. No transition at that point up to 3.0 eV higher has a mean Kane energy of 1 eV.", "Direct absorption that is under 1 per μm, but can still matter in a thick piece, begins at the least direct gap of 5.13 eV.", "Some polarisation reaches 1 per μm at 6.34 eV, and each has done so by 6.58 eV. But they don't all reach it at once until 7.84 eV.", "The remaining notes are on the crystal's structure and ground state.", "Its volume ends 7% smaller than in the measured structure from which it began. The calculation leaves out thermal and zero-point expansion.", "The magnetic order is undecided, since the lowest states are too close to rank with confidence."]}, "run_times": {"this_property": ["HSE06 single point with band energies (39 atoms, 18 k-points, bands at 6 k-points, spin-polarised): 86 s on 16 vCPUs (AMD EPYC).", "r²SCAN+U+rVV10 single point with independent-particle optics (39 atoms, 120 k-points, 60-point k-mesh for the optics, 176 bands, k·p interpolation between the k-points, spin-polarised): 91 s on 16 vCPUs (AMD EPYC).", "r²SCAN+U+rVV10 single point with independent-particle optics (39 atoms, 120 k-points, 1 k-point for the optics, 63 empty bands, spin-polarised): 2.8 min on 16 vCPUs (AMD EPYC).", "Together these used 91 vCPU-minutes."]}}